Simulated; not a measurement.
{"formula": "Zr2TiNi4As4", "space_group": "Pm", "property": "Bader charges", "method": {"name": "r²SCAN, with Bader's analysis of the density", "program": "our DFT code", "known_error": "In our tests on over 100 crystals, our DFT code's and VASP's mean charges of an element differed by 0.01 e in the median, and by about 0.3 e at most, in perchlorates, where our DFT code's match a calculation with all the electrons."}, "notes": ["Sites are numbered by element in the order of the structure's list, and are given only where an element's atoms differ by 0.05 e or more.", "A Bader charge is not an oxidation state: in a salt it's usually smaller, and in an alloy it also counts how the atoms share the space.", "Our own script averages the atoms' charges, and gives any maximum of the density on a bond between two like atoms of a non-metal or metalloid to those atoms.", "Electrons between the atoms, as in an electride, count as an atom's unless the density has a maximum there."], "values": {"mean_charges_e": {"Zr": 1.58, "Ti": 1.45, "Ni": -0.19, "As": -0.97}, "charges_of_unlike_sites_e": {"Ni1": -0.2, "Ni2": -0.07, "Ni3": -0.22, "Ni4": -0.25, "As1": -0.86, "As2": -0.79, "As3": -1.02, "As4": -1.2}, "mean_basin_volumes_Å3": {"Zr": 13.6, "Ti": 10.6, "Ni": 13.0, "As": 20.6}}, "structure": {"cell": {"a": 6.419, "b": 3.76, "c": 7.121, "beta": 90.02}, "sites": [["Zr", "1a", 0, 0, 0], ["Zr", "1a", 0.4951, 0, 0.1456], ["Ti", "1b", 0.5428, 0.5, 0.5184], ["Ni", "1a", 0.4056, 0, 0.7639], ["Ni", "1a", 0.8884, 0, 0.3856], ["Ni", "1b", 0.1729, 0.5, 0.2718], ["Ni", "1b", 0.6594, 0.5, 0.8841], ["As", "1a", 0.2552, 0, 0.4637], ["As", "1a", 0.7744, 0, 0.6946], ["As", "1b", 0.2842, 0.5, 0.9287], ["As", "1b", 0.7914, 0.5, 0.2132]], "relaxed_in": "r²SCAN", "starting_structure": "a calculated one from the Open Quantum Materials Database"}, "ground_state": {"method": "r²SCAN", "program": "our DFT code", "energy_above_hull_meV_per_atom": 48, "magnetic_order": "none"}, "run_times": {"this_property": ["Our DFT code, r²SCAN single point with Bader charges (11 atoms, 512 k-points): 24 s on 16 vCPUs (AMD EPYC)."]}}